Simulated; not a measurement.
{"formula": "Zr4NiZn3", "space_group": "P4/mmm", "property": "Bader charges", "method": {"name": "r²SCAN, with Bader's analysis of the density", "program": "our DFT code", "known_error": "In our tests on over 100 crystals, our DFT code's and VASP's mean charges of an element differed by 0.01 e in the median, and by about 0.3 e at most, in perchlorates, where our DFT code's match a calculation with all the electrons."}, "notes": ["Sites are numbered by element in the order of the structure's list, and are given only where an element's atoms differ by 0.05 e or more.", "A Bader charge is not an oxidation state: in a salt it's usually smaller, and in an alloy it also counts how the atoms share the space.", "Our own script averages the atoms' charges, and gives any maximum of the density on a bond between two like atoms of a non-metal or metalloid to those atoms.", "Electrons between the atoms, as in an electride, count as an atom's unless the density has a maximum there.", "The remaining notes are on the crystal's structure and ground state.", "r²SCAN can give a metal moments that are too large, or that the real one lacks, and can choose the wrong order."], "structure": {"cell": {"a": 3.287, "c": 13.235}, "sites": [["Zr", "2g", 0, 0, 0.1172], ["Zr", "2g", 0, 0, 0.3724], ["Ni", "1c", 0.5, 0.5, 0], ["Zn", "1d", 0.5, 0.5, 0.5], ["Zn", "2h", 0.5, 0.5, 0.2451]], "relaxed_in": "r²SCAN", "starting_structure": "a calculated one from the Alexandria database"}, "values": {"mean_charges_e": {"Zr": 1.16, "Ni": -1.37, "Zn": -1.09}, "charges_of_unlike_sites_e": {"Zr1": 1.22, "Zr2": 1.1}, "mean_basin_volumes_Å3": {"Zr": 16.3, "Ni": 18.9, "Zn": 19.6}}, "ground_state": {"method": "r²SCAN", "program": "our DFT code", "energy_above_hull_meV_per_atom": 50, "magnetic_order": "antiferromagnetic"}, "run_times": {"this_property": ["Our DFT code, r²SCAN single point with Bader charges (16 atoms, 338 k-points, spin-polarised): 45 s on 16 vCPUs (AMD EPYC)."]}}